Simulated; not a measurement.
{"formula": "Sn2MoO6", "space_group": "P4_2/mnm", "property": "altermagnetism and spin splitting", "method": {"name": "r²SCAN+U (U = 2.7 eV on Mo)", "program": "dft", "known_error": "Its classing of a given order agreed with a second analysis for all 137 antiferromagnets in our tests, so it is as sure as the calculated order and structure."}, "notes": ["These values belong to the calculated collinear order, which may well not be the real one, and another order would have others.", "In the calculated order, spins are opposed in half of the Mo–Mo pairs at 4.73 Å and in half at 5.86 Å. The real crystal's pattern can be another.", "The values leave out spin–orbit coupling.", "The remaining notes are on the crystal's structure and ground state.", "The gap in r²SCAN+U may be too narrow, but a U on Mo or W can also open a gap in a crystal that is really a metal.", "r²SCAN+U can choose the wrong magnetic order, or give one to a crystal that really has none."], "values": {"is_altermagnet": false, "largest_spin_moment_within_a_sphere_μB": 1.13, "best_other_order_less_best_altermagnet_meV_per_magnetic_atom": -2.0}, "structure": {"cell": {"a": 4.725, "c": 9.626}, "sites": [["Sn", "4e", 0, 0, 0.3329], ["Mo", "2a", 0, 0, 0], ["O", "4f", 0.3011, 0.3011, 0], ["O", "8j", 0.3061, 0.3061, 0.3344]], "relaxed_in": "r²SCAN+U (U = 2.7 eV on Mo)", "starting_structure": "a calculated one from the Alexandria database"}, "ground_state": {"method": "r²SCAN+U", "program": "dft", "energy_above_hull_meV_per_atom": 17, "magnetic_order": "antiferromagnetic"}, "notes_on_the_results": {"notes": ["It isn't an altermagnet, since a translation takes one spin's atoms to the other's, which makes the two spins' bands the same at every k-point. Of the orders that were searched, the best altermagnet lies 2 meV per Mo higher."]}}